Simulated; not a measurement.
{"defect": "a dangling bond on Ge, backed by two Ge and one Si", "passivant": "F", "place": "0.5 Å into the Si₀.₂₅Ge₀.₇₅ from interface 2, relaxed Si₀.₂₅Ge₀.₇₅(001) under SiO₂", "stack": "SiO₂ on relaxed Si₀.₂₅Ge₀.₇₅(001)", "series": ["one dangling bond's passivants (at H112, a dangling bond on Ge, backed by two Ge and one Si) in a stack of SiO₂ on relaxed Si₀.₂₅Ge₀.₇₅(001), by the passivant", "F on the dangling bonds in a stack of SiO₂ on relaxed Si₀.₂₅Ge₀.₇₅(001)", "F, at the dangling bond that H112 leaves in a stack of SiO₂ on relaxed Si₀.₇₅Ge₀.₂₅(001), and in stacks of the same bonding, by the channel's share of Ge"], "model": "The clean cell has 212 atoms and is 11.2 × 11.2 Å in the plane. It repeats 18 Å of Si₀.₂₅Ge₀.₇₅ and 12 Å of amorphous SiO₂, with no vacuum. In the plane the Si₀.₂₅Ge₀.₇₅ has r²SCAN's lattice constant (a = 5.611 Å). The alloy is ordered, but its atoms that bond to the film's anions are all Si, and those that bear H are Ge. Its band edges are those of a 16-atom cell of another order, which in r²SCAN lay within 0.06 eV (about 10% of the gap) of the mean of six random 64-atom ones. The film is one small, fully bonded network of about 2.2 g/cm³, which stands in for the glass. The channel's atoms with one, two and three bonds to O number 5, 2 and 1 at interface 1, and 4, 3 and 2 at interface 2. The cell has the bonds of a model of SiO₂ on relaxed Si₀.₅Ge₀.₅(001). That is one of 48 networks that were annealed by switching bonds under a model of springs, with four H atoms on chosen sorts of site. The learned potential PET-MAD relaxed the lowest, and r²SCAN chose among eight for a low energy, a clean gap, a small field in the channel and a usual density. The cell was aged until 47 anneals and pushes with PET-MAD proposed nothing that r²SCAN put 0.01 eV lower. r²SCAN then relaxed its atoms and its period. A real interface has many local structures, and this is only one. The alloy's order has two planes of pure Ge and two of half Ge in turn, which a trend with depth will follow.", "method": "Plane-wave PAW DFT in our DFT code, with waves that fade out about a cutoff of 510 eV and end at 561, the one k-point (¼, ¼, ¼) and 0.01 eV of Gaussian smearing. The meta-GGA r²SCAN and the screened hybrid HSE06 each relaxed all the atoms, at a fixed lattice. The learned potential PET-MAD, which knows no charge, relaxed 10 starts of the bare defect and 40 with the passivant, and proposed their forms. Rough neutral single points, and then the relaxed states' orbitals, suggested which charges could be stable with the Fermi level between about -1.6 and 2.5 eV on HSE06's scale below. No charge past ±4 was tried, nor past ±2 in a cell that differs from the clean one only by an O atom or an added H. r²SCAN relaxed the likeliest forms, and any that were built by rule, with the charge +1, 0 or −1 when bare and 0 with the passivant. In each charge that the passivated one held, it also relaxed any new form among the lowest two that another learned potential found from those forms and 32 or more distortions. For the passivated defect that search had two rounds, whose starts and forms are counted together, repeats included. The second had more and other distortions, and handed up to twice as many forms to r²SCAN. HSE06 relaxed the lowest of them, and further starts. Each charge's lowest state was then solved again with a free spin and a search for lower electronic states. A charge counts only if it stays at the defect, and its periodic images are removed by this study's own solution of Komsa and Pasquarello's model for layered dielectrics. The single points are only of the charges that HSE06 holds. So small a cell can't show a shallow level. A layer's band edges are calculated apart, in the same functional on a k-mesh, and lined up by the potential at its inner atoms. They are the bulk material's, and lack a thin layer's confinement, though a monolayer's are those of the lone sheet. A crystal's have r²SCAN's shift from spin–orbit coupling, which nothing else has, and a glass's lie in the tails of its bands. No energy has vibrations or temperature.", "known_errors": "Against 10 measured activation energies of H₂'s reaction with dangling bonds and of the H's loss, with zero-point terms, HSE06 was 0.35 eV off on average (16% of their size). That missed our marks, but beat predicting no change between like cases. The others' mean misses were: HISS 0.36 eV (17%), r²SCAN 0.39 eV (18%). At the Si and Ge of a channel, its barriers counted from H₂ in the gas were on average 0.33 eV too low (21%), and its energies to free an H atom 0.48 eV too high (18%). Some of the measured barriers count from H₂ dissolved in the oxide, which could move that first error by 0.1 eV (6%) either way. Those are all in Si, SiGe, SiC or SiO₂, and no other material's, passivant's or step's energy was checked. r²SCAN's anharmonic X–H stretches were on average 2.6% from 12 measured ones, some of them on free surfaces. That failed our check, as it did no better between like cases than predicting no change. Against 10 measured levels of dangling bonds at Si and SiC under SiO₂, HSE06 was 0.58 eV off on average (28% of the gap). That failed our check, as it did no better between like cases than predicting no change. On Si its +1/0 levels were on average 0.31 eV too low (28%), and its 0/−1 levels 0.13 eV too high (12%). On SiC those of a C adatom over a second-layer C, which may not be the measured centre, were 2.01 eV too high (62%). Against 46 measured levels of main-group defects in bulk crystals, placed in the middle of such stacks' channels, HSE06 gave a value for 43, and was 0.13 eV off on average (7% of the gap). That missed our marks, but beat predicting no change between like cases. Against 24 measured levels of transition metals placed likewise, HSE06 was 0.18 eV off on average (13% of the gap). That passed our check. Against 9 measured levels in insulators, which are less surely assigned, HSE06 gave a value for 7, and was 0.54 eV off on average (8% of the insulator's calculated gap), mostly too low. That missed our marks, but beat predicting no change between like cases. Against 36 measured valence offsets at insulators, HSE06 was 0.73 eV off on average (36% of their size), mostly too low. That missed our marks, but beat predicting no change between like cases. HSE06's isotropic hyperfine couplings were a median of 22% from 9 measured ones. That missed our marks, but beat predicting no change between like cases. This stack's HSE06 barrier for electrons from Si₀.₂₅Ge₀.₇₅ into amorphous SiO₂, as a mean over its interfaces, is 0.81 eV (26%) under one laboratory's measurement. A 4×4 k-mesh moved r²SCAN's formation energies of seven defects by up to 0.03 eV (about 1%) in a stack on Si that is 12 Å wide, and a Si vacancy's by 0.18 eV (about 5%) in one of 11 Å. The search for forms had one round unless the method says two, and it can miss a lower one, above all in a glass. After one round, a harder search put some charge over 0.1 eV lower in r²SCAN in 18 of 70 random defects, by 0.55 eV on average (19% of those formation energies) and up to 1.3. After two, a third round did so in 8 of 50 others, by 0.47 eV on average (23% of those formation energies) and up to 1.0. A state with fewer than two unpaired electrons had our DFT code's light search for lower electronic states, and its standard one lowered none of 180 such states. In 139 defects, VASP's r²SCAN levels on the same structures differed by 0.02 eV on average (0.8% of the first layer's HSE06 gap). In 73 cases drawn at random, a wider search from another seed found a passivated form over 0.1 eV lower in r²SCAN for 21, by up to 3.44 eV (74% of its binding energy). In 69 cases, VASP's r²SCAN binding energy on the same structures differed by 0.03 eV on average (0.5%).", "notes": ["The stack was built round an H atom at this site, so a larger passivant may have less room than one that was there as the insulator grew.", "In each charge the search preferred forms in which the passivant stays as a cap on that atom. One with other bonds can be lower.", "The lone interstitial: In HSE06's charge +1 it brings the new bonds Ge53–F213 and Ge63–F213. In HSE06's charge −1 it brings the new bond Si68–F213.", "Bare: At a level outside the gap of Si₀.₂₅Ge₀.₇₅, one of the two charges would in time give its carrier to those bands. It stays at the defect here, since this thin cell's gap is wider or its own atoms hold it.", "With the passivant: No other charge was run, as no form had an orbital at the defect that could take one in that range. This cell can't show a shallow level.", "With the passivant: The defect may have further levels in its own layer's wider gap, since a charge whose orbital lies in the bands of Si₀.₂₅Ge₀.₇₅ can't be kept on it here."], "conventions": "Edges, levels and orbitals count from each functional's own valence edge of Si₀.₂₅Ge₀.₇₅, where that layer comes nearest to the bare defect, though a lone interstitial inside that layer counts from the edge at its own place. A built-in field makes that edge vary with depth, which moves any energy that changes the charge. A binding energy is what it takes to remove the passivant, and a reaction energy is negative where passivation gives energy off. An energy at an edge or at mid-gap has the Fermi level there in Si₀.₂₅Ge₀.₇₅, and each defect in its lowest held charge. Atoms keep their numbers in the clean stack, added ones follow those, and z runs across the layers. Each near atom is at its periodic image nearest the defect, so a bond may cross the cell's edge. An IAO charge is an atom's charge in our DFT code's intrinsic atomic orbitals.", "band_edges_eV": {"HSE06": {"Si₀.₂₅Ge₀.₇₅": {"valence": 0.0, "conduction": 0.83}, "amorphous SiO₂": {"valence": -4.38, "conduction": 3.09}}, "HISS": {"Si₀.₂₅Ge₀.₇₅": {"valence": 0.0, "conduction": 1.11}, "amorphous SiO₂": {"valence": -4.92, "conduction": 3.62}}, "TASK": {"Si₀.₂₅Ge₀.₇₅": {"valence": 0.0, "conduction": 0.82}, "amorphous SiO₂": {"valence": -4.14, "conduction": 4.36}}, "r²SCAN": {"Si₀.₂₅Ge₀.₇₅": {"valence": 0.0, "conduction": 0.48}, "amorphous SiO₂": {"valence": -3.74, "conduction": 2.62}}, "G₀W₀ from HSE06, in the bulk crystal, on HSE06's scale, with no like correction to the defect's levels": {"known_error": "G₀W₀'s edges aren't shown to be better than the hybrids'. It has no vertex terms or vibrations, its gap of Si is 1.41 eV, or 26% over the 1.12 measured at room temperature, and a start from r²SCAN made seven crystals' gaps 6 to 15% narrower.", "Si₀.₂₅Ge₀.₇₅": {"valence": -0.53, "conduction": 0.48}}}, "binding_energy_eV": {"against a free F atom": {"with both in charge 0": {"HSE06": 4.64, "HISS": 4.73, "r²SCAN": 4.79}, "at the valence edge": {"HSE06": 4.64, "HISS": 4.73, "r²SCAN": 4.79}, "at mid-gap": {"HSE06": 4.56, "HISS": 4.73, "r²SCAN": 4.69}, "at the conduction edge": {"HSE06": 4.15, "HISS": 4.25, "r²SCAN": 4.45}}, "against interstitial F, as found at one place 8.6 Å into the Si₀.₂₅Ge₀.₇₅": {"at the valence edge, where HSE06 gives that the charge +1": {"HSE06": 2.15, "r²SCAN": 2.04}, "at mid-gap, where HSE06 gives that the charge −1": {"HSE06": 1.88, "r²SCAN": 1.71}, "at the conduction edge, where HSE06 gives that the charge −1": {"HSE06": 1.05, "r²SCAN": 1.23}}}, "reaction_energy_at_mid-gap_eV": {"exchanging atoms with F₂ molecules": {"HSE06": -3.79, "HISS": -4.08, "r²SCAN": -3.83}, "from HF, giving off 1/2 H₂": {"HSE06": -0.88, "HISS": -1.04, "r²SCAN": -1.01}}, "effect on the gap of Si₀.₂₅Ge₀.₇₅": {"bare, it has a deep level in the gap; with the passivant, it is neutral across the gap": ["HSE06", "HISS", "r²SCAN"]}, "lowest_held_charges_as_the_Fermi_level_rises_through_that_gap": {"bare": {"HSE06": ["0", "−1"], "HISS": ["0", "−1"], "TASK": ["0", "−1"], "r²SCAN": ["0", "−1"]}, "passivated": {"HSE06": ["0"], "HISS": ["0"], "r²SCAN": ["0"]}}, "charge_transition_levels_eV": {"bare": {"+1/0": {"HSE06": -0.4, "HISS": -0.32, "TASK": -0.7, "r²SCAN": -0.54}, "0/−1": {"HSE06": 0.34, "HISS": 0.63, "TASK": 0.22, "r²SCAN": 0.14}}, "passivated": "No deep level was found."}, "agreement_of_the_functionals": {"spread_of_the_binding_energy_at_mid-gap": "0.17 eV, or 4% of HSE06's binding energy", "all_give_the_reaction_with_the_elements_one_sign": true, "all_give_one_effect_on_the_gap": true}, "bare_at_mid-gap_in_HSE06": [{"charge": "−1", "net_spin_moment_mu_B": 0, "atoms": [{"atom": "Ge5", "bonds_angstrom": {"Si4": 2.504, "Ge14": 2.541, "Ge13": 2.561}, "bond_angles_degrees": [90.0, 99.8, 100.4], "iao_charge": -0.24, "iao_charge_in_the_clean_stack": -0.03}], "largest_move_of_a_host_atom_angstrom": {"within 5 Å": 0.46, "beyond": 0.04}, "localised_orbitals": [{"eV": -0.07, "spin": "both", "filling": 1.0, "share_on_the_near_atoms": 0.71, "largest_shares": {"Ge5": 0.34, "Si4": 0.07, "Ge13": 0.07}}], "included_correction_for_periodic_images_eV": 0.04}], "passivated_in_HSE06": [{"charge": "0", "net_spin_moment_mu_B": 0, "atoms": [{"atom": "F213", "bonds_angstrom": {"Ge5": 1.751}, "iao_charge": -0.53}, {"atom": "Ge5", "bonds_angstrom": {"F213": 1.751, "Si4": 2.452, "Ge14": 2.47, "Ge13": 2.496}, "bond_angles_degrees": [100.8, 102.4, 109.7, 113.4, 113.7, 117.4], "iao_charge": 0.47, "iao_charge_in_the_clean_stack": -0.03}], "new_bonds_angstrom": {"Ge5–F213": 1.75}, "largest_move_of_a_host_atom_angstrom": {"within 5 Å": 0.07, "beyond": 0.03}, "included_correction_for_periodic_images_eV": 0.0, "near_atoms_angstrom": {"Ge5": [-0.37, -0.22, 0.76], "F213": [0.37, 0.22, -0.76], "Si4": [-2.03, -1.86, 0.02], "Ge14": [1.35, -1.16, 2.27], "O157": [1.55, 2.56, 0.02], "Ge13": [-1.34, 1.62, 2.14], "O191": [-2.08, -2.01, -1.61], "O161": [-0.3, 2.87, -1.93], "O207": [2.41, -2.79, -0.31], "O111": [-1.68, -3.29, 0.7], "Si126": [0.97, 3.5, -1.18], "O110": [-3.47, -1.46, 0.68], "Si8": [3.07, -2.2, 1.05], "O168": [-2.58, 3.06, -0.61], "Si138": [-1.86, 3.25, -2.05], "Ge23": [0.03, -2.75, 3.55], "Ge18": [-2.84, 0.27, 3.54], "O175": [3.85, 1.61, -2.12], "O148": [2.14, 3.64, -2.29]}}], "run_times": ["r²SCAN relaxation in our DFT code, 25 runs (211 to 213 atoms): 55 to 413 s each on 16 vCPUs (AMD EPYC, AMD EPYC 9R45, Intel Xeon, Intel Xeon 6975P-C).", "search of the defect's forms with the learned potential PET-MAD, 5 runs (211 to 213 atoms): 112 to 275 s each on 16 vCPUs (AMD EPYC, Intel Xeon).", "r²SCAN single point with a search for lower states in our DFT code, 8 runs (211 to 213 atoms): 132 to 423 s each on 16 vCPUs (AMD EPYC, Intel Xeon).", "r²SCAN rough single points on the proposed forms in our DFT code, 6 runs (211 to 213 atoms): 22 to 163 s each on 16 vCPUs (AMD EPYC, AMD EPYC 9755, Intel Xeon, Intel Xeon 6975P-C).", "HSE06 relaxation in our DFT code, 4 runs (212 to 213 atoms): 328 to 610 s each on 16 vCPUs (AMD EPYC, Intel Xeon).", "HSE06 single point with a search for lower states in our DFT code, 4 runs (211 to 212 atoms): 38 to 40 s each on one H200.", "HSE06 relaxation in our DFT code, 3 runs (211 atoms): 15 to 27 s each on one H200.", "HISS single point with a search for lower states in our DFT code, 3 runs (211 atoms): 54 to 59 s each on one H200.", "HISS single point with a search for lower states in our DFT code (212 atoms): 64 s on one H100.", "TASK single point with a search for lower states in our DFT code, 4 runs (211 to 212 atoms): 133 to 445 s each on 16 vCPUs (AMD EPYC).", "relaxations with a learned potential, and not DFT, 8 runs (212 to 213 atoms): 4 to 11 s each on one shared H100.", "HSE06 single point with a search for lower states in our DFT code (212 atoms): 1,199 s on 32 vCPUs (AMD EPYC 9755).", "HISS single point with a search for lower states in our DFT code (212 atoms): 1,099 s on 32 vCPUs (AMD EPYC).", "HSE06 relaxation in our DFT code, 2 runs (213 atoms): 580 to 602 s each on 32 vCPUs (AMD EPYC).", "HSE06 single point with a search for lower states in our DFT code, 3 runs (213 atoms): 38 to 43 s each on one H100."]}